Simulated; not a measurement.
{"subject": "Segregation of H as an interstitial to the coincidence interface of RuAl(110) with Ti(0001)", "series": ["Guests as interstitials at the coincidence interface of RuAl(110) with Ti(0001), in which the guest changes", "H as an interstitial at the interfaces of RuAl (CsCl type), in which the other material or the faces that meet changes"], "method": "Plane-wave PAW r²SCAN, at a cutoff of 510 eV, with no spin–orbit coupling, zero-point energy or entropy. The periodic cell has 192 sites and one guest for every 1.26 nm² of the interface, 9.9 Å from its images. Its size is fixed, and its second interface, whose atoms are held, is 12.8 Å away across the RuAl. The learned potential PET-MAD proposed forms at the interface from 66 starts. r²SCAN relaxed 12 of those forms, mostly the likeliest to be lowest. The perfect crystal, in a cell of 128 sites, was searched likewise. Throughout, the perfect crystal included, the guest is an added atom. It may prefer another sort of site, which isn't compared here. A guest beside a vacancy wasn't tried, and a large one may lie lower there. Nor was it tried on the sites of the Ti or inside that, where it may lie lower. Relaxations ran to 0.015 eV/Å, looser than the program's default, on 3 k-points with a Gaussian smearing of 0.25 eV. Each energy is a single point on 20 k-points, at a smearing of 0.15 eV, with a search for lower electronic states, extrapolated to no smearing. In those the program solves a few k-points and interpolates to the rest, which isn't its default, and the search's trials take a coarser mesh. The other cells' meshes are about as dense. The other methods are such single points on r²SCAN's lowest structures, scaled to their own volume of RuAl: PBEsol (480 eV, lengths × 0.9975) and RPBE (480 eV, lengths × 1.0131). Neighbours are an element's atoms up to 1.25 times as far as its nearest. A Bader charge is left out where the program warned that the basins are ill-defined. A segregation energy is a form's energy less that of the guest's lowest form in the perfect crystal, so a negative one means that the interface binds it. Whether the guest would dissolve or precipitate isn't tested.", "known_errors": "In our tests on 6 cases at interfaces, twice the area moved the lowest segregation energy by 0.04 eV on average (8% of the mean size, and at most 0.11 eV), and the change in the work of separation by 0.07 eV on average (8% of the mean size, and at most 0.18 eV). Harder searches on other potentials found a form over 0.05 eV lower, in the bulk or at the interface, in none of 20 random cases, and on the faces in 4 of 20. None of those tests had a compound wire or SiO2. An added guest in a conducting compound has many forms. ", "lab_check": "Too few measurements could be compared to pass or fail our segregation energies at interfaces. Against the only one, a loosely measured enthalpy at Al's interface with Al₂O₃, r²SCAN bound the guest too weakly, by 57% of the measured size.", "clean_interface": {"method": "r²SCAN", "surface_cells_of_wire_and_partner": [10, 18], "angle_between_their_shortest_lattice_vectors_deg": 5.3, "wire_strain_percent": 0, "partner_principal_strains_percent": [-2.2, -4.2], "wire_thickness_A": 12.8, "partner_thickness_A": 9.5, "wire_atoms_in_a_full_layer": 20, "wire_atoms_added_at_the_interface": 0, "wires_outer_layers": [{"atoms": 20, "spacing_from_the_partners_first_layer_A": 2.24}], "pairs_across_the_interface": {"Al-Ti": {"shortest_A": 2.73, "within_3.37_A": {"pairs_per_nm2": 25.4, "mean_A": 2.95}}, "Ru-Ti": {"shortest_A": 2.46, "within_3.67_A": {"pairs_per_nm2": 31.8, "mean_A": 2.91}}}, "work_of_separation_J_m2": 4.82, "work_of_parting_one_layer_within_the_wire_J_m2": 4.22, "found_by": "learned potentials' searches over translations and the number of the wire's formula units, with the lowest forms relaxed in r²SCAN. The orientation and termination were chosen, and the interface was kept sharp."}, "doubts": ["Some of these results are doubtful; see the notes after them."], "in_the_perfect_crystal": [{"form": "interstitial", "r²SCAN": {"nearest_site_of_the_clean_cell_A": 1.62, "guest_to_neighbours_A": {"Ru": [1.67, 1.67], "Al": [1.84, 1.84]}, "guest_Voronoi_volume_A3": 7.5, "largest_move_of_the_host_A": 0.12, "guest_Bader_charge_e": -0.55, "guest_Hirshfeld_moment_muB": 0.0}, "PBEsol": {"guest_Hirshfeld_moment_muB": 0.0}, "RPBE": {"guest_Hirshfeld_moment_muB": 0.0}}], "at_the_interface": [{"form": "interstitial, 1.7 Å from the plane, towards the Ti", "such_places_per_nm2": 0.79, "r²SCAN": {"nearest_site_of_the_clean_cell_A": 1.69, "guest_to_neighbours_A": {"Ti": [1.82, 1.83, 1.83, 1.87]}, "guest_Voronoi_volume_A3": 9.7, "largest_move_of_the_host_A": 0.14, "guest_Hirshfeld_moment_muB": 0.0, "segregation_energy_eV": -0.84}, "PBEsol": {"guest_Hirshfeld_moment_muB": 0.0}, "RPBE": {"guest_Hirshfeld_moment_muB": 0.0}}, {"form": "interstitial, 0.2 Å from the plane, towards the Ti", "such_places_per_nm2": 0.79, "r²SCAN": {"nearest_site_of_the_clean_cell_A": 1.71, "guest_to_neighbours_A": {"Ru": [1.77], "Ti": [1.91, 1.91, 2.03], "Al": [2.14, 2.5]}, "guest_Voronoi_volume_A3": 8.4, "largest_move_of_the_host_A": 0.11, "guest_Hirshfeld_moment_muB": 0.0, "segregation_energy_eV": -0.53}}, {"form": "interstitial, 0.2 Å from the plane, towards the Ti", "such_places_per_nm2": 0.79, "r²SCAN": {"nearest_site_of_the_clean_cell_A": 1.76, "guest_to_neighbours_A": {"Ru": [1.79], "Ti": [1.9, 1.91, 2.15], "Al": [2.04, 2.52]}, "guest_Voronoi_volume_A3": 8.5, "largest_move_of_the_host_A": 0.15, "guest_Hirshfeld_moment_muB": 0.0, "segregation_energy_eV": -0.51}}, {"form": "interstitial, 0.3 Å from the plane, towards the Ti", "such_places_per_nm2": 0.79, "r²SCAN": {"nearest_site_of_the_clean_cell_A": 1.69, "guest_to_neighbours_A": {"Ru": [1.74], "Ti": [1.88, 1.89, 1.92], "Al": [2.3, 2.51]}, "guest_Voronoi_volume_A3": 8.3, "largest_move_of_the_host_A": 0.12, "guest_Hirshfeld_moment_muB": 0.0, "segregation_energy_eV": -0.49}}, {"form": "interstitial, 0.2 Å from the plane, towards the Ti", "such_places_per_nm2": 0.79, "r²SCAN": {"nearest_site_of_the_clean_cell_A": 1.7, "guest_to_neighbours_A": {"Ru": [1.75], "Ti": [1.93, 1.93, 2.05], "Al": [2.12, 2.48]}, "guest_Voronoi_volume_A3": 8.5, "largest_move_of_the_host_A": 0.09, "guest_Hirshfeld_moment_muB": 0.0, "segregation_energy_eV": -0.48}}, {"form": "interstitial, on the plane", "such_places_per_nm2": 0.79, "r²SCAN": {"nearest_site_of_the_clean_cell_A": 1.68, "guest_to_neighbours_A": {"Ru": [1.75], "Ti": [1.94, 1.98, 2.03], "Al": [2.04]}, "guest_Voronoi_volume_A3": 8.2, "largest_move_of_the_host_A": 0.09, "guest_Hirshfeld_moment_muB": 0.0, "segregation_energy_eV": -0.48}}], "lowest_form": {"segregation_energy_eV": {"r²SCAN": -0.84, "PBEsol": -0.79, "RPBE": -0.77}, "agreement": "The methods agree on the sign. In r²SCAN, PBEsol and RPBE the interface binds the guest. They span 0.07 eV, or 8% of the largest."}, "cohesion": {"method": "The cell is parted between its two materials by 13 Å of vacuum, with a dipole correction, and relaxed. The change in the work of separation is the guest's energy on the faces less that in its lowest form at the interface (Rice and Wang's measure), so a positive one strengthens it and a negative one embrittles it. This is ideal brittle parting, with no plasticity, and it matters only as far as the guest gathers there. r²SCAN relaxed 4 of the potential's forms on the faces. The two materials stay joined at the cell's second interface.", "lab_check": "This sort missed its lab check, of the sign of a guest's effect on adhesion. With the guest in the lowest form that counted on either face, r²SCAN (in some cases r²SCAN+rVV10) had the right sign in 12 of 13 cases where it lowers a measured adhesion, and in 6 of 11 where it raises one (3 of 11 before we found values on oxides' faces unsound, and stopped counting them). With the guest kept on the wire's face those were 9 of 13 and 9 of 11. Most of the measurements are loose, and a bare face can be far more reactive than a real one.", "doubts": ["Some of these results are doubtful; see the notes after them."], "with_the_guest_on_the_face_of_the_wire": {"form": "added, 0.9 Å beyond the outermost plane of the face of RuAl", "r²SCAN": {"guest_to_neighbours_A": {"Ru": [1.8, 1.8], "Al": [2.01]}, "largest_move_of_the_host_A": 0.06, "guest_Hirshfeld_moment_muB": 0.0, "change_in_work_function_eV": -0.01, "segregation_energy_eV": -1.12}, "PBEsol": {"guest_Hirshfeld_moment_muB": 0.0}, "RPBE": {"guest_Hirshfeld_moment_muB": 0.0}, "change_in_work_of_separation_eV_per_guest": {"r²SCAN": -0.27, "PBEsol": -0.3, "RPBE": -0.28}, "at_this_coverage": {"r²SCAN": {"J_m2": -0.03, "percent_of_the_clean_work": -0.7}}, "agreement": "The methods agree on the sign. In r²SCAN, PBEsol and RPBE it lowers the work of this parting, which isn't the easiest. They span 0.03 eV, or 10% of the largest."}, "with_the_guest_on_the_face_of_the_other_material": {"form": "added, 1.1 Å beyond the outermost plane of the face of Ti", "r²SCAN": {"guest_to_neighbours_A": {"Ti": [1.95, 1.96, 1.96]}, "largest_move_of_the_host_A": 0.05, "guest_Hirshfeld_moment_muB": 0.06, "change_in_work_function_eV": 0.03, "segregation_energy_eV": -1.55}, "PBEsol": {"guest_Hirshfeld_moment_muB": 0.01}, "RPBE": {"guest_Hirshfeld_moment_muB": 0.04}, "change_in_work_of_separation_eV_per_guest": {"r²SCAN": -0.71, "PBEsol": -0.63, "RPBE": -0.71}, "at_this_coverage": {"r²SCAN": {"J_m2": -0.09, "percent_of_the_clean_work": -1.9}}, "agreement": "The methods agree on the sign. In r²SCAN, PBEsol and RPBE it lowers the work of separation of the interface. They span 0.08 eV, or 11% of the largest."}, "notes_on_the_results": {"doubts": ["In r²SCAN, PBEsol and RPBE, on the faces, the cell without the guest is magnetic, and the guest can change its moments.", "The clean RuAl parts more easily within itself, so this isn't where the joint would break, and its own atoms may also gain by staying on the other face."]}}, "structure": {"about": "The lowest form at the interface, relaxed in r²SCAN, in Å, from the guest outwards. The interface is normal to z.", "cell": [[8.948, 4.218, 0.0], [-2.983, 12.655, 0.0], [-0.149, -0.954, 22.234]], "atoms": "H 0.00 0.00 0.00; Ti 1.48 0.87 -0.59; Ti -1.33 1.14 -0.54; Ti -0.36 -1.70 -0.58; Ti -0.03 0.05 1.87; Al -0.74 -0.14 -2.97; Ti 2.46 -1.87 -0.64; Ti 1.12 -2.50 1.82; Ti 2.78 -0.17 1.81; Ti -2.83 0.33 1.80; Ru 0.73 1.97 -2.64; Ti -3.06 -1.35 -0.47; Ti -1.68 -2.29 1.83; Ti -1.14 2.71 1.80; Ti 1.65 2.47 1.76; Ru 0.80 -2.19 -2.69; Ti 0.41 3.51 -0.59; Al 2.30 -0.14 -2.99; Ru -2.25 1.99 -2.62; Ru -2.22 -2.26 -2.62; Ti 4.16 0.52 -0.58; Ti 0.86 -4.16 -0.42; Ti -4.08 1.40 -0.52; Ti -2.40 3.72 -0.54; Ti -2.03 -3.94 -0.51; Ti 1.44 0.87 4.20; Ti -0.24 -1.52 4.26; Ti -1.36 1.10 4.23; Ti 3.19 3.28 -0.57; Al -3.74 -0.15 -2.93; Ru 3.72 1.95 -2.62; Ru 0.76 -0.13 -4.98; Ti 3.93 -2.69 1.76; Al -0.80 4.10 -2.97; Ru 3.78 -2.21 -2.71; Ti -0.56 -4.83 1.83; Ti 2.55 -1.78 4.22; Ti -3.94 2.96 1.84; Ti -4.52 -2.03 1.78; Al -0.68 -4.34 -2.91; Ti -3.03 -1.25 4.22; Al -0.75 1.97 -4.92; Ti 0.50 5.08 1.70; Ti 0.27 3.42 4.21; Ru -2.24 -0.13 -4.96; Al -0.73 -2.24 -4.92; Al 2.18 4.08 -2.98; Al 2.26 -4.34 -2.88; Ti 3.74 -4.34 -0.42; Al 2.24 1.97 -4.92; Ti 5.32 -2.08 -0.71; Ti 2.29 -5.05 1.86; Al 2.26 -2.24 -4.94; Ti -3.38 -4.61 1.80; Ti 4.23 0.62 4.22; Ti -2.33 5.32 1.71; Ti 0.90 -4.15 4.32; Ti -4.16 1.31 4.24; Ti -1.91 -3.89 4.28; Ti 3.09 3.21 4.17; Ti 3.32 4.83 1.74; Ti -2.54 3.62 4.26; Ti -0.82 6.04 -0.72; Ru -5.25 1.93 -2.65; Ti 2.05 5.85 -0.67; Ru 3.76 -0.13 -4.98; Al -3.77 4.09 -2.92; Al -3.66 -4.37 -2.97; Ru 0.73 4.08 -4.98; Al -3.74 1.97 -4.91; Ti -0.74 -6.45 -0.72; Al -3.71 -2.24 -4.91; Ti -5.27 3.91 -0.45; Ti 0.02 0.16 6.60; Ru 0.77 -4.34 -4.93; Ru 0.72 6.17 -2.72; Ru -2.25 4.08 -4.96; Ru -2.20 -4.34 -4.96; Ru 0.74 -6.46 -2.75; Ti 2.73 -0.17 6.52; Ti 5.34 -2.02 4.18; Al -0.74 -0.13 -7.09; Ti 1.01 -2.56 6.60; Ti -2.73 0.40 6.60; Ti -1.75 -2.29 6.58; Ti 3.73 -4.39 4.32; Ti 1.73 2.56 6.52; Ti -1.08 2.80 6.67; Ru 0.75 1.98 -7.03; Ti -0.90 5.97 4.18; Ru -2.21 -6.45 -2.74; Al 5.22 -4.36 -2.88; Ti 1.96 5.76 4.20; Ru 3.73 4.08 -4.96; Ru 0.76 -2.24 -7.04; Al 2.25 -0.13 -7.09; Al 5.24 -2.24 -4.95; Ru 3.74 -4.35 -4.92; Ru -2.24 1.97 -7.03; Ti -2.19 -7.12 1.73; Ru -2.23 -2.24 -7.03; Ti -0.78 -6.46 4.19; Ti -5.36 3.82 4.30; Ti 2.17 7.40 1.84; Al -0.75 6.20 -4.95; Al -3.73 -0.13 -7.09; Ti 3.79 -2.79 6.56; Ti -4.48 -1.94 6.48; Al -0.74 -6.46 -4.96; Ru 3.74 1.98 -7.03; Ti 0.53 5.06 6.45; Al -0.75 4.08 -7.09; Al 2.23 6.19 -4.93; Ru -5.23 4.08 -4.93; Ru 3.74 -2.24 -7.04; Ti -0.66 -4.92 6.67; Al -0.73 -4.35 -7.08; Ti -3.94 2.98 6.73; Al 2.24 4.08 -7.09; Al 2.25 -4.35 -7.06; Ti -2.38 5.27 6.44; Ru 0.62 -1.08 8.65; Ti -3.47 -4.67 6.53; Ti 2.21 -5.13 6.73; Ti 3.41 4.83 6.53; Ru -5.22 1.97 -7.03; Al -3.73 4.08 -7.07; Ru -2.38 -1.06 8.65; Al -3.70 -4.35 -7.09; Al -0.94 1.03 9.00; Ru 0.76 -0.13 -9.19; Ru 0.57 3.08 8.68; Al 2.08 1.03 8.96; Al -0.75 1.97 -9.13; Ru 3.61 -1.09 8.62; Ru 0.75 6.19 -7.04; Al -0.74 -2.24 -9.13; Ru -2.24 -0.14 -9.19; Al -0.82 -3.19 8.99; Ru -2.41 3.10 8.74; Al 2.25 1.97 -9.14; Ru -2.23 6.20 -7.05; Al 2.26 -2.24 -9.13; Al 2.16 -3.20 8.99; Ru -2.22 -6.46 -7.05; Ru 3.57 3.14 8.63; Al -3.93 1.04 8.98; Ru 3.75 -0.13 -9.19; Ti -2.30 -7.20 6.48; Al -3.74 1.97 -9.13; Ru 0.75 4.08 -9.19; Al -3.72 -2.24 -9.14; Ru 0.76 -4.35 -9.18; Ti 2.12 7.36 6.74; Ru 0.65 -5.27 8.73; Al -3.85 -3.18 8.95; Ru -2.23 4.08 -9.18; Al -0.89 5.23 8.89; Ru -2.34 -5.26 8.66; Ru -2.22 -4.35 -9.19; Al 2.05 5.24 8.93; Ru 3.73 4.08 -9.19; Ru -5.37 3.13 8.76; Al 5.24 -2.24 -9.14; Al 5.13 -3.19 8.95; Ru 3.74 -4.35 -9.17; Ru 3.61 -5.30 8.76; Al -0.89 -1.08 10.93; Ru 0.60 1.02 10.99; Al -0.74 6.19 -9.16; Al 2.24 8.30 -7.06; Al 2.11 -1.08 10.92; Al -0.73 -6.46 -9.16; Al 2.23 6.19 -9.14; Ru -2.40 1.02 11.00; Ru -5.22 4.08 -9.17; Al -0.90 3.13 10.95; Ru 0.62 -3.19 10.99; Al 2.08 3.13 10.92; Ru 3.59 1.02 10.96; Al -0.87 -7.40 8.90; Al -3.88 -1.09 10.93; Ru -2.37 -3.19 10.97; Ru 3.61 -3.19 10.98; Al -3.88 3.13 10.97; Ru 0.59 5.23 10.95; Al -0.87 -5.30 10.94; Ru -5.39 1.01 10.97; Ru -2.38 5.24 10.94; Al 2.11 -5.31 10.97; Al -3.85 -5.30 10.92; Al 2.10 7.35 10.98; Ru -2.36 -7.40 10.95"}, "notes_on_the_results": {"doubts": ["In its lowest form at the interface the guest has slipped into or just under the first layer of the Ti, and deeper places there may be lower still."]}, "run_times": ["relaxations with the learned potential PET-MAD, which propose the guest's sites, 4 runs (128 to 192 atoms): 80 to 439 s each on 16 vCPUs (AMD EPYC).", "r²SCAN relaxation, 3 runs (128 to 129 atoms): 104 to 154 s each on 8 vCPUs (AMD EPYC).", "r²SCAN single point, with a search for lower electronic states, in the DFT code, 3 runs (128 to 192 atoms): 37 to 67 s each on one H200.", "r²SCAN single point, with a search for lower electronic states, in the DFT code, 10 runs (129 to 193 atoms): 34 to 74 s each on one H100.", "PBEsol stresses of the perfect crystal, for its lattice, in the DFT code (2 atoms): 5 s on 16 vCPUs (AMD EPYC).", "PBEsol single point, with a search for lower electronic states, in the DFT code, 4 runs (128 to 192 atoms): 20 to 56 s each on one H200.", "RPBE stresses of the perfect crystal, for its lattice, in the DFT code (2 atoms): 5 s on 16 vCPUs (AMD EPYC).", "RPBE single point, with a search for lower electronic states, in the DFT code, 5 runs (128 to 193 atoms): 24 to 48 s each on one H100.", "r²SCAN relaxation, 10 runs (192 to 193 atoms): 224 to 2,387 s each on 16 vCPUs (AMD EPYC, Intel Xeon).", "r²SCAN relaxation, 9 runs (192 to 193 atoms): 14 to 42 s each on one H100.", "PBEsol single point, with a search for lower electronic states, in the DFT code, 3 runs (193 atoms): 29 to 69 s each on one H100.", "RPBE single point, with a search for lower electronic states, in the DFT code, 2 runs (192 atoms): 30 to 40 s each on one H200.", "r²SCAN relaxation, in which at least one calculation stopped for want of memory: 387 s on 16 vCPUs (AMD EPYC).", "r²SCAN relaxation (192 atoms): 30 s on one H200."]}